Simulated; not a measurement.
{"formula": "Al5C3N", "space_group": "P6_3mc", "property": "spontaneous polarisation and its reversal", "method": {"name": "r²SCAN, by the Berry phase along a path from a relaxed non-polar structure, at 0 K", "program": "The DFT code, with our own scripts for that structure, the path, the branch and the barrier", "known_error": "In our tests on 22 ferroelectric phases, the polarisation at 0 K was typically 28% from the one measured at finite temperature and usually too high, by half or more in all five with barriers under 5 meV per atom. At worst it was 6.6 times the measured one in SrBi₂Ta₂O₉ and 3.5 times in Sn₂P₂S₆, or 1.9 and 2.3 times other published values, which we took up only after seeing those misses. No measurement tests the barrier or the field."}, "notes": ["The polarisation is the change from the reference, a non-polar structure halfway to the reversed crystal, on the one branch that the Berry phase follows over 8 points of a path from there to the crystal, which are interpolated and not relaxed. It is the charge that this route carries, and one that moves other atoms, or turns whole molecules, can give another size or the opposite sign.", "The reference was relaxed with its symmetry held, and is given with its own axes, origin and order of sites.", "The reference is the top of the path. Another route could be easier.", "The ideal field comes from the path's steepest slope of the energy against the polarisation, with the whole crystal turning over at once. Real crystals switch at far lower fields, by moving the walls between domains, if they don't break down first.", "The remaining notes are on the crystal's structure and ground state.", "A real form can lie above another if it is made at high pressure or temperature. DFT can also misrank two forms, as r²SCAN puts rutile above anatase, and hcp Co above bcc.", "The gap in r²SCAN is typically 20 to 30% too narrow, by our tests."], "caution": "The crystal's structure or ground state is in some doubt; see the notes after the results.", "structure": {"cell": {"a": 3.289, "c": 21.682}, "sites": [["Al", "2a", 0, 0, 0], ["Al", "2a", 0, 0, 0.1883], ["Al", "2b", "1/3", "2/3", 0.0846], ["Al", "2b", "1/3", "2/3", 0.3028], ["Al", "2b", "1/3", "2/3", 0.8946], ["C", "2a", 0, 0, 0.0985], ["C", "2a", 0, 0, 0.3455], ["C", "2b", "1/3", "2/3", 0.9817], ["N", "2b", "1/3", "2/3", 0.218]], "relaxed_in": "r²SCAN", "starting_structure": "a measured one from the Crystallography Open Database"}, "values": {"spontaneous_polarisation_μC_per_cm2": 106, "switching_barrier_upper_bound_meV_per_atom": 269, "polar_well_depth_upper_bound_meV_per_atom": 269, "ideal_switching_field_upper_bound_MV_per_cm": 84.9, "its_components_along_the_axes_μC_per_cm2": {"c": 106}, "quanta_between_branches_μC_per_cm2": {"c": 171}, "shifts_along_the_polarisation_Å": {"Al1": 0.69, "Al2": 0.59, "Al3": 0.49, "Al4": 0.61, "Al5": 0.45, "C1": 0.05, "C2": 0.13, "C3": 0.3, "N": 0.0}, "reference_band_gap_eV": 1.59, "reference_energy_above_the_crystal_meV_per_atom": 269, "reference_structure": {"space_group": "Cmcm", "cell": {"a": 3.126, "b": 5.868, "c": 21.599}, "sites": [["Al", "4c", 0, 0.2325, 0.25], ["Al", "8f", 0, 0.2366, 0.557], ["Al", "8f", 0, 0.4549, 0.656], ["C", "4c", 0, 0.5551, 0.25], ["C", "8f", 0, 0.2298, 0.1217], ["N", "4a", 0, 0, 0]]}}, "ground_state": {"method": "r²SCAN", "program": "dft", "energy_above_hull_meV_per_atom": 54, "magnetic_order": "none"}, "notes_on_the_results": {"notes": ["The shifts of the crystal's sites run from the reference to the crystal, and are measured from the mean of the N atoms. The largest shift in any direction is 1.25 Å, of Al.", "The path has a gap at every point that was calculated.", "The remaining notes are on the crystal's structure and ground state.", "Another structure of this formula, one from the Materials Project in space group P6_3/mmc, lies 8 meV per atom below the crystal."]}, "run_times": {"this_property": ["r²SCAN relaxation, 2 runs (18 atoms, 48 k-points): 10 s (7 steps) and 44 s (13 steps) on 16 vCPUs (AMD EPYC).", "r²SCAN single point (18 atoms, 192 k-points): 21 s on 4 vCPUs (AMD EPYC).", "r²SCAN single point with band energies (18 atoms, 48 k-points, bands at 103 k-points): 4 s on 16 vCPUs (AMD EPYC).", "r²SCAN single point with band energies, 2 runs (18 atoms, 48 k-points): 6 s (bands at 49 k-points) and 6 s (bands at 30 k-points) on 4 vCPUs (AMD EPYC).", "r²SCAN single point with Berry-phase polarisation, 7 runs (18 atoms, 500 k-points): 13 to 34 s each on 16 vCPUs (AMD EPYC), summing to 2.8 min.", "r²SCAN single point with Berry-phase polarisation (18 atoms, 500 k-points): 25 s on 4 vCPUs (AMD EPYC).", "Together these used 63 vCPU-minutes."]}}